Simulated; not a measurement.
{"subject": "A step of wet etching: the Si–Si bond of Si(OH)₃–SiH₃, attacked in water by HF₂⁻, with no further water molecules", "context": "The cluster is a free molecule that stands for one site of silicon, with no lattice to hold it. The etchant is met in buffered and dilute HF. Clusters and etchants are crossed systematically, so this needn't be a workable etch, and one step's rate isn't a film's etch rate.", "cluster_smiles": "O[Si:1](O)(O)[SiH3:2]", "etchant_smiles": "[F-:3].F", "numbered_atoms": "1 is the centre, 2 leaves it, and 3 or an atom like it attacks. Protons on N, O, S and halogens are free to move, so the names are of the starting forms.", "total_charge": -1, "method": {"search": "A learned potential (OrbMol-v2), with a correction for the solvent that we fitted to DFT, searched at random for the complexes, intermediates and saddles, with protons passing directly or by way of the other molecules. It kept only paths on which the named etchant breaks the named bond, though a water may bind the centre too, and which leave the cluster's other bonds whole. So an attack by another of the molecules, on another bond or on a capping group may be faster. Most of that search ran on a quicker network that we taught to copy the potential, which then refined the lowest. All structures are closed shells, so no path by way of radicals, or of the solid's own electrons and holes, was searched.", "structures_and_vibrations": "B3LYP-D4 in PySCF, in a C-PCM continuum of water with SMD's radii (but at least 2 Å for metals), then converged the lowest candidates, followed each saddle downhill to both its ends by relaxations in short steps, and gave the vibrations, by differences of its forces. Its basis is def2-SVP on H to F, and def2-TZVP on heavier atoms without the main groups' f functions, with diffuse functions on N, chalcogens and halogens. Every structure, vibration and energy here is from DFT or beyond. ", "energies": "Final energies are single points by PySCF, in the def2-TZVPD basis with density fitting, in SMD's continuum of water at 25 °C, with SMD18's radii for Br and I and at least 2 Å for each metal. Elements past Kr have def2's scalar-relativistic core potentials, and there is no other relativity, no spin–orbit coupling and no counterpoise correction. The second continuum is C-PCM, with 1.2 times the van der Waals radii (1.32 Å for H, and at least 2.4 Å for metals) and no surface tensions. The values in a vacuum are on the same structures. There most ions with two or more negative charges don't bind their last electrons, which only the basis holds in. CCSD(T) is a composite estimate of its basis limit in a vacuum, with ωB97M-V's solvation energy added: Hartree–Fock in quadruple zeta, MP2's correlation extrapolated from triple and quadruple zeta (both by PySCF), and Psi4's DLPNO-CCSD(T) less its local MP2 in triple zeta, with its normal cut-offs, but for a tight one on pairs and looser ones on triples. The bases are jun-cc-pV(n+d)Z for H, B to F and Al to Cl, cc-pwCVnZ for the d block, and aug-cc-pwCVnZ less its highest diffuse shell for the heavier p block, with core potentials from Cu on. The d block's outer cores and the heavier p block's d shells are correlated, and other cores are frozen. On 14 small reactions of ours, the local approximation was 0.014 eV (0.6% of their mean size) from canonical CCSD(T) on average, and at most 0.04 eV (3%), and bound every complex a little too weakly.", "charges_and_bond_orders": "Charges, Wiberg's bond orders (both in intrinsic atomic orbitals) and frontier levels are ωB97M-V's in SMD. Atoms are numbered by their lines in that point's own structure, and angles are in degrees.", "free_energies": "A free energy adds to each method's energy the zero-point and thermal terms of a rigid rotor and harmonic oscillator, with Grimme's free-rotor entropy for soft modes, at 1 mol/L. Each state is the lowest arrangement that was found for it, with no symmetry number or entropy of conformers, so values are for one bond. Changes of conformer and of hydrogen bonds, the moves of protons away from an intermediate's centre or within the reactants' and products' complexes, and a metal's uptake of water are all taken to be fast.", "barriers_and_rates": "The barrier is the largest rise in free energy along the path, from the separate reactants, their complex, or any intermediate that is reached before that rise's top. B3LYP-D4, with estimated thermal terms, judges which minima off the path are so reached. But where such a minimum seemed deep enough to raise the barrier, and its way in lay within about 30 kJ/mol of that top, ωB97M-V at 25 °C settles it for all methods. Every method's barrier is along the path that is lowest by ωB97M-V, which needn't be its own lowest. Rates are Eyring's, with no tunnelling or recrossing. The continuum is that of pure water at 25 °C at every temperature, which is a rough stand-in for a hot or concentrated bath, and its own entropy is counted in the energy. Bringing molecules together costs a gas's entropy here, so a barrier from the separate reactants probably grows too fast with temperature, by roughly 15 kJ/mol in 100 K, and these rates give no reliable activation energy."}, "known_errors": "These calculations missed their check against measurements, in every method. On 31 measured rates of molecules in water, ωB97M-V's barriers are 13 kJ/mol (17%) off on average, which is over a hundredfold in rate. It orders 49 of 53 clearly different pairs of molecules' rates rightly, but its differences are about as far off as the measured ones are large. Against 19 etch rates of Si, Ge and their compounds, each taken as one site's barrier, it's 27 kJ/mol (30%) off, and orders only 16 of 21 clear pairs rightly, so it doesn't predict selectivities. Its 22 activation energies are 30 kJ/mol (51%) too low on average. No molecule tested an oxidation, fluoride's attack on Si, or any bond of Si or Ge but Si–O, and nothing tested HfO₂, ZrO₂, a low-k film or any III–V compound but AlN. For Si–Si and Si–H bonds, ωB97M-V's barriers are 4 kJ/mol (5%) off on average against five etch rates of silicon, in baths with no oxidant. The continuum alone hydrates a small ion too weakly, so with few waters the separate reactants lie too high, by tens of kJ/mol where there are none, and the levels above them are too low. The barrier can still be much higher, with so little water to carry a proton or hydrate the group that leaves. In our own tests, three new searches in place of the one, with an earlier and less thorough way of following them up, moved 102 barriers by 4 kJ/mol (6%) on average, 13 of them by over 10, and by at most 26. Converging and vibrating the structures again in a triple-zeta basis on every atom moved 21 smaller cases' barriers by 1.2 kJ/mol (1.4%) on average, and by at most 4. The forces leave out the grid's response. Adding it, on a finer grid, moved 34 structures' free energies by 0.3 kJ/mol on average (0.4% of a typical barrier), and by at most 3.", "separate_reactants": {"about": "The zero of every level is the cluster alone at 1 mol/L, and the etchant together with its waters at 1 mol/L, each in the continuum.", "cluster": {"centre": "Si2", "centre's_charge": 1.56, "centre's_neighbours": [{"atoms": "Si2–Si5", "group": "SiH₃, which leaves", "length_ang": 2.341, "bond_order": 0.9, "charge": 0.3}, {"atoms": "Si2–O1", "group": "OH", "length_ang": 1.649, "bond_order": 0.74, "charge": -0.91, "hydrogen_bonds_accepted": 0, "angle_from_the_leaving_atom": 114}, {"atoms": "Si2–O3", "group": "OH", "length_ang": 1.648, "bond_order": 0.76, "charge": -0.91, "hydrogen_bonds_accepted": 0, "angle_from_the_leaving_atom": 105}, {"atoms": "Si2–O4", "group": "OH", "length_ang": 1.649, "bond_order": 0.74, "charge": -0.91, "hydrogen_bonds_accepted": 0, "angle_from_the_leaving_atom": 114}], "highest_filled_eV": -10.131, "lowest_empty_eV": 0.69}, "etchant_with_its_waters": {"molecules": "HF₂⁻", "highest_filled_eV": -11.583}}, "mechanism": "associative: the centre takes a new group, and the bond breaks afterwards", "lowest_path_found": [{"point": "the reactants' complex", "molecules": "Si₂H₆O₃ + HF₂⁻", "free_energy_at_25_C_kJ_per_mol": {"ωB97M-V": -6.2, "PBE0-D3(BJ)": -7.7, "r²SCAN-D4": -13.8, "LC-ωPBE-D3(BJ)": -0.8, "CCSD(T)": -6.0, "ωB97M-V in C-PCM": -6.1}, "energy_without_thermal_terms_by_ωB97M-V_kJ_per_mol": -46.8, "centre": "Si2", "centre's_charge": 1.57, "centre's_neighbours": [{"atoms": "Si2–Si5", "group": "SiH₃, which leaves", "length_ang": 2.341, "bond_order": 0.89, "charge": 0.28}, {"atoms": "Si2–O1", "group": "OH", "length_ang": 1.647, "bond_order": 0.76, "charge": -0.91, "hydrogen_bonds_accepted": 0, "angle_from_the_leaving_atom": 106}, {"atoms": "Si2–O3", "group": "OH", "length_ang": 1.645, "bond_order": 0.75, "charge": -0.95, "hydrogen_bonds_accepted": 0, "angle_from_the_leaving_atom": 112}, {"atoms": "Si2–O4", "group": "OH", "length_ang": 1.645, "bond_order": 0.75, "charge": -0.95, "hydrogen_bonds_accepted": 0, "angle_from_the_leaving_atom": 111}]}, {"point": "saddle 1", "what": "Between the two ends of its descents, Si2–F6 forms.", "unstable_mode_per_cm": "94i", "that_mode_mostly_changes": ["Si2–F6"], "free_energy_at_25_C_kJ_per_mol": {"ωB97M-V": 23.0, "PBE0-D3(BJ)": 32.7, "r²SCAN-D4": 24.5, "LC-ωPBE-D3(BJ)": 34.3, "CCSD(T)": 25.6, "ωB97M-V in C-PCM": 27.2}, "energy_without_thermal_terms_by_ωB97M-V_kJ_per_mol": -24.1, "centre": "Si2", "centre's_charge": 1.54, "centre's_neighbours": [{"atoms": "Si2–Si5", "group": "SiH₃, which leaves", "length_ang": 2.334, "bond_order": 0.89, "charge": 0.3}, {"atoms": "Si2–O1", "group": "OH", "length_ang": 1.676, "bond_order": 0.7, "charge": -0.92, "hydrogen_bonds_accepted": 0, "angle_from_the_leaving_atom": 118}, {"atoms": "Si2–O3", "group": "OH", "length_ang": 1.703, "bond_order": 0.66, "charge": -0.95, "hydrogen_bonds_accepted": 0, "angle_from_the_leaving_atom": 99}, {"atoms": "Si2–O4", "group": "OH", "length_ang": 1.67, "bond_order": 0.71, "charge": -0.92, "hydrogen_bonds_accepted": 0, "angle_from_the_leaving_atom": 120}, {"atoms": "Si2–F6", "group": "F", "length_ang": 2.117, "bond_order": 0.23, "charge": -0.63, "hydrogen_bonds_accepted": 1, "angle_from_the_leaving_atom": 78}]}, {"point": "intermediate 1", "what": "an adduct", "molecules": "Si₂H₆O₃F⁻ + HF", "free_energy_at_25_C_kJ_per_mol": {"ωB97M-V": 10.0, "PBE0-D3(BJ)": 16.8, "r²SCAN-D4": 8.1, "LC-ωPBE-D3(BJ)": 19.4, "CCSD(T)": 10.7, "ωB97M-V in C-PCM": 11.5}, "energy_without_thermal_terms_by_ωB97M-V_kJ_per_mol": -40.8, "centre": "Si2", "centre's_charge": 1.58, "centre's_neighbours": [{"atoms": "Si2–Si5", "group": "SiH₃, which leaves", "length_ang": 2.356, "bond_order": 0.86, "charge": 0.24}, {"atoms": "Si2–O1", "group": "OH", "length_ang": 1.686, "bond_order": 0.69, "charge": -0.93, "hydrogen_bonds_accepted": 0, "angle_from_the_leaving_atom": 119}, {"atoms": "Si2–O3", "group": "OH", "length_ang": 1.683, "bond_order": 0.7, "charge": -0.92, "hydrogen_bonds_accepted": 0, "angle_from_the_leaving_atom": 121}, {"atoms": "Si2–O4", "group": "OH", "length_ang": 1.801, "bond_order": 0.49, "charge": -0.85, "hydrogen_bonds_accepted": 1, "angle_from_the_leaving_atom": 95}, {"atoms": "Si2–F6", "group": "F", "length_ang": 1.776, "bond_order": 0.44, "charge": -0.67, "hydrogen_bonds_accepted": 0, "angle_from_the_leaving_atom": 87}]}, {"point": "saddle 2", "what": "Between the two ends of its descents, Si2–Si5 breaks, H8 moves from O1 to Si5 and H14 moves from F7 to O1.", "unstable_mode_per_cm": "88i", "that_mode_mostly_changes": ["Si2–Si5"], "free_energy_at_25_C_kJ_per_mol": {"ωB97M-V": 34.7, "PBE0-D3(BJ)": 43.0, "r²SCAN-D4": 37.9, "LC-ωPBE-D3(BJ)": 62.5, "CCSD(T)": 34.8, "ωB97M-V in C-PCM": 31.5}, "energy_without_thermal_terms_by_ωB97M-V_kJ_per_mol": -2.6, "centre": "Si2", "centre's_charge": 1.95, "centre's_neighbours": [{"atoms": "Si2–Si5", "group": "SiH₃, which leaves", "length_ang": 3.339, "bond_order": 0.17, "charge": -0.29}, {"atoms": "Si2–O1", "group": "OH", "length_ang": 1.655, "bond_order": 0.68, "charge": -0.85, "hydrogen_bonds_accepted": 1, "angle_from_the_leaving_atom": 78}, {"atoms": "Si2–O3", "group": "OH", "length_ang": 1.633, "bond_order": 0.76, "charge": -0.91, "hydrogen_bonds_accepted": 0, "angle_from_the_leaving_atom": 80}, {"atoms": "Si2–O4", "group": "OH", "length_ang": 1.633, "bond_order": 0.76, "charge": -0.91, "hydrogen_bonds_accepted": 0, "angle_from_the_leaving_atom": 81}, {"atoms": "Si2–F6", "group": "F", "length_ang": 1.616, "bond_order": 0.6, "charge": -0.6, "hydrogen_bonds_accepted": 0, "angle_from_the_leaving_atom": 178}], "other_changing_bonds": [{"atoms": "O1–H14", "length_ang": 1.531, "bond_order": 0.17}, {"atoms": "Si5–H8", "length_ang": 2.691, "bond_order": 0.04}, {"atoms": "F7–H14", "length_ang": 0.974, "bond_order": 0.62}]}, {"point": "the products' complex", "molecules": "SiH₂O₃F⁻ + SiH₄ + HF", "free_energy_at_25_C_kJ_per_mol": {"ωB97M-V": -107.1, "PBE0-D3(BJ)": -85.7, "r²SCAN-D4": -105.2, "LC-ωPBE-D3(BJ)": -88.6, "CCSD(T)": -106.1, "ωB97M-V in C-PCM": -104.1}, "energy_without_thermal_terms_by_ωB97M-V_kJ_per_mol": -138.5, "centre": "Si2", "centre's_charge": 1.97, "centre's_neighbours": [{"atoms": "Si2–Si5", "group": "SiH₄, which leaves", "length_ang": 4.034, "bond_order": 0, "charge": 0.58}, {"atoms": "Si2–O1", "group": "OH", "length_ang": 1.644, "bond_order": 0.72, "charge": -0.93, "hydrogen_bonds_accepted": 0}, {"atoms": "Si2–O3", "group": "OH", "length_ang": 1.578, "bond_order": 0.93, "charge": -1.04, "hydrogen_bonds_accepted": 0}, {"atoms": "Si2–O4", "group": "OH", "length_ang": 1.643, "bond_order": 0.73, "charge": -0.92, "hydrogen_bonds_accepted": 0}, {"atoms": "Si2–F6", "group": "F", "length_ang": 1.625, "bond_order": 0.59, "charge": -0.6, "hydrogen_bonds_accepted": 0}]}], "barrier": {"at_25_C_kJ_per_mol": {"ωB97M-V": 40.8, "PBE0-D3(BJ)": 50.7, "r²SCAN-D4": 51.6, "LC-ωPBE-D3(BJ)": 63.3, "CCSD(T)": 40.8, "ωB97M-V in C-PCM": 37.6}, "range_over_the_methods_kJ_per_mol": 25.7, "that_range_as_percent_of_ωB97M-V's_barrier": 63, "by_ωB97M-V_it_runs": "from the reactants' complex to saddle 2", "its_parts_by_ωB97M-V_kJ_per_mol": {"energy_in_a_vacuum": 8.0, "the_continuum": 36.2, "zero_point_energy": -1.7, "thermal_enthalpy": 1.5, "minus_T_times_entropy": -3.1}, "the_same_rise_by_the_structures'_B3LYP-D4_kJ_per_mol": 70.9}, "rates": [{"celsius": 25, "barrier_by_ωB97M-V_kJ_per_mol": 40.8, "log10_of_the_rate_per_second_with_1_mol_per_L_of_etchant": {"ωB97M-V": 5.6, "PBE0-D3(BJ)": 3.9, "r²SCAN-D4": 3.7, "LC-ωPBE-D3(BJ)": 1.7, "CCSD(T)": 5.6, "ωB97M-V in C-PCM": 6.2}, "log10_of_the_dilute_rate_constant_from_the_separate_reactants_by_ωB97M-V_L_per_mol_s": 6.7}, {"celsius": 80, "barrier_by_ωB97M-V_kJ_per_mol": 41.1, "log10_of_the_rate_per_second_with_1_mol_per_L_of_etchant": {"ωB97M-V": 6.8, "PBE0-D3(BJ)": 5.4, "r²SCAN-D4": 5.3, "LC-ωPBE-D3(BJ)": 2.7, "CCSD(T)": 6.8, "ωB97M-V in C-PCM": 7.2}}], "net_reaction": {"about": "That bond's reaction with the neutral reagent, between separate molecules in the continuum with no explicit water, each at 1 mol/L but for water, which is pure. Against eight measured equilibria, ωB97M-V's net reactions are 28 kJ/mol (109%) too favourable for the four in which HF replaces a borate's OH, and 6 (47%) off on average for the rest. Against the NBS tables (Wagman et al., J. Phys. Chem. Ref. Data 11, Suppl. 2, 1982), ωB97M-V in SMD hydrates a lone HF 14 kJ/mol (43%) too weakly, and a water 4 kJ/mol (16%) too strongly, which by itself makes the side with HF too high.", "smiles": "F + O[Si](O)(O)[SiH3] >> O[Si](O)(O)F + [SiH4]", "free_energy_at_25_C_kJ_per_mol": {"ωB97M-V": -163.8, "PBE0-D3(BJ)": -142.8, "r²SCAN-D4": -160.7, "LC-ωPBE-D3(BJ)": -148.9, "CCSD(T)": -160.9, "ωB97M-V in C-PCM": -165.5}, "energy_without_thermal_terms_by_ωB97M-V_kJ_per_mol": -155.5}, "other_saddles_or_held_points": {"about": "These are the structures' own B3LYP-D4 energies, with no thermal terms, above the reactants' complex. None is on the paths above.", "list": [{"between": ["the products' complex", "an intermediate with the bond broken and a new group on the centre"], "is_a_saddle": true, "energy_kJ_per_mol": 54.3, "changing_bonds_ang": ["Si–H 1.82", "F–H 1.18"]}, {"between": ["intermediate 1", "an intermediate with the bond broken and a new group on the centre"], "is_a_saddle": true, "energy_kJ_per_mol": 86.5, "changing_bonds_ang": ["Si–Si 3.17"]}]}, "starts_in_the_search": 9676, "doubts": ["Some of these results are doubtful; see the notes after them."], "series": ["Si–SiH₃, with OH or SiH₃ on the centre, in which what changes is the number of SiH₃ groups on the centre", "Si–SiH₃, with H or OH on the centre, in which what changes is the number of OH groups on the centre", "Si–SiH₃, with OH or F on the centre, in which what changes is the number of F groups on the centre", "M(OH)₃–M′H₃, in which what changes is the elements M and M′", "Si(OH)₃ bound to a larger piece of Si or SiGe, in which what changes is the group that leaves", "Si(OH)₃ bound to a substituted Si, in which what changes is the group that leaves", "Si(OH)₃ bound to a dopant, in which what changes is the group that leaves", "Si(OH)₃–SiH₃ with each etchant"], "structures_ang": {"the separate cluster": ["O -1.732 -1.015 0.006", "Si -0.203 -0.495 -0.323", "O 0.936 -1.598 0.124", "O -0.298 -0.325 -1.960", "Si 0.374 1.481 0.791", "H -1.951 -1.254 0.920", "H 0.886 -2.505 -0.220", "H 0.492 -0.037 -2.441", "H 0.319 1.281 2.263", "H -0.574 2.564 0.421", "H 1.750 1.904 0.418"], "the reactants' complex": ["O -1.885 -1.640 0.361", "Si -0.651 -0.567 0.164", "O 0.709 -1.218 0.823", "O -1.053 0.834 0.925", "Si -0.428 -0.253 -2.145", "F 1.045 2.323 1.537", "F 2.539 0.603 1.388", "H -2.130 -1.912 1.260", "H 1.458 -0.605 1.039", "H -0.323 1.462 1.165", "H -0.101 -1.527 -2.839", "H -1.678 0.294 -2.739", "H 0.671 0.714 -2.411", "H 1.826 1.491 1.474"], "saddle 1": ["O -0.962 -0.822 -1.269", "Si 0.066 -0.741 0.052", "O 1.222 -1.923 -0.357", "O -0.528 -1.478 1.429", "Si 1.487 1.102 0.217", "F -1.271 0.790 0.641", "F -2.512 2.135 -0.840", "H -0.661 -1.446 -1.946", "H 0.919 -2.844 -0.341", "H -1.237 -0.966 1.846", "H 2.903 0.803 -0.148", "H 1.509 1.632 1.609", "H 1.040 2.210 -0.672", "H -1.975 1.548 -0.220"], "intermediate 1": ["O 1.806 0.474 0.429", "Si 0.350 -0.328 0.143", "O 0.314 -1.608 -0.949", "O 0.000 0.754 -1.253", "Si -1.572 0.301 1.351", "F 0.696 -1.461 1.466", "F 1.151 0.582 -3.358", "H 2.284 0.120 1.193", "H 0.478 -2.461 -0.522", "H -0.056 1.692 -1.016", "H -2.558 -0.819 1.388", "H -1.258 0.621 2.775", "H -2.304 1.482 0.806", "H 0.669 0.651 -2.451"], "saddle 2": ["O 1.094 -0.842 -0.470", "Si -0.373 -0.475 -1.143", "O -0.557 1.056 -1.681", "O -1.672 -1.219 -0.490", "Si -0.518 1.134 1.779", "F -0.239 -1.272 -2.542", "F 3.157 -1.905 -1.415", "H 1.195 -0.425 0.409", "H -0.617 1.719 -0.972", "H -1.902 -0.902 0.399", "H 0.561 1.212 2.850", "H -1.690 0.784 2.686", "H -0.791 2.626 1.645", "H 2.352 -1.491 -1.054"], "the products' complex": ["O 1.784 -0.877 -0.296", "Si 0.401 -1.189 -1.127", "O -0.352 0.155 -1.474", "O -0.519 -2.325 -0.377", "Si -0.851 1.297 1.792", "F 0.843 -2.006 -2.460", "F 0.595 2.236 -1.980", "H 2.330 -1.625 -0.010", "H -1.927 1.810 0.912", "H -0.965 -2.070 0.444", "H 0.467 1.789 1.328", "H -0.866 -0.186 1.795", "H -1.089 1.777 3.178", "H 0.149 1.211 -1.725"]}, "notes_on_the_results": {"doubts": ["The structures' own method gives a barrier 30 kJ/mol higher, so ωB97M-V's own saddle may lie elsewhere."]}, "run_times": ["search by a learned potential (OrbMol-v2) plus a model of solvation, 2 runs (11 to 14 atoms): 36 to 1,073 s each on 16 vCPUs (AMD EPYC).", "convergence of saddles, with the descents to their ends, by B3LYP-D4 in C-PCM water, in PySCF, 4 runs (14 atoms): 215 to 889 s each on 4 vCPUs (AMD EPYC).", "relaxation of the lowest candidates by B3LYP-D4 in C-PCM water, in PySCF, 9 runs (2 to 14 atoms): 12 to 263 s each on 4 vCPUs (AMD EPYC, Intel Xeon).", "vibrations by B3LYP-D4 in C-PCM water, in PySCF, 5 runs (14 atoms): 113 to 234 s each on 16 vCPUs (AMD EPYC, Intel Xeon).", "def2-TZVPD single points in PySCF, in four functionals in SMD water, and in ωB97M-V also in C-PCM and a vacuum, 11 runs (2 to 14 atoms): 11 to 336 s each on 4 vCPUs (AMD EPYC, Intel Xeon).", "vibrations by B3LYP-D4 in C-PCM water, in PySCF, 5 runs (2 to 11 atoms): 6 to 167 s each on 4 vCPUs (AMD EPYC).", "search by a learned potential (OrbMol-v2) plus a model of solvation, 4 runs (2 to 8 atoms): 11 to 142 s each on 4 vCPUs (AMD EPYC)."]}